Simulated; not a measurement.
{"formula": "TiV2Cl6", "space_group": "C2/m", "property": "band gap", "method": {"name": "HSE06, without phonons or spin–orbit coupling", "program": "dft", "known_error": "In our tests on 44 magnetic insulators of 3d metals, HSE06 missed the measured gap, mostly an edge of absorption, by 0.7 eV on average, and was usually too wide."}, "notes": ["Whether the gap is direct is judged in the zone of the magnetic cell, which is twice as large as the crystal's primitive cell and folds its bands.", "Excitations within a partly filled d shell can absorb light far below this gap.", "The remaining notes are on the crystal's structure and ground state.", "r²SCAN+U+rVV10 can choose the wrong magnetic order, or give one to a crystal that really has none."], "structure": {"cell": {"a": 13.106, "b": 3.655, "c": 8.557, "beta": 104.95}, "sites": [["Ti", "2a", 0, 0, 0], ["V", "4i", 0.3324, 0, 0.6645], ["Cl", "4i", 0.0343, 0, 0.308], ["Cl", "4i", 0.3015, 0, 0.3646], ["Cl", "4i", 0.361, 0, 0.9643]], "relaxed_in": "r²SCAN+U+rVV10 (U = 1.4 eV on Ti and 1 eV on V)", "starting_structure": "a calculated one from the Alexandria database"}, "values": {"band_gap_eV": 2.73, "gap_type": "indirect", "least_direct_gap_eV": 2.86, "sizes_of_the_largest_moments_within_atomic_spheres_μB": {"V": 2.49, "Ti": 1.53}}, "ground_state": {"method": "r²SCAN+U+rVV10", "program": "dft", "energy_above_hull_meV_per_atom": 1, "band_gap_eV": 2.14, "magnetic_order": "antiferromagnetic"}, "run_times": {"this_property": ["HSE06 single point with band energies (18 atoms, 24 k-points, bands at 4 k-points, spin-polarised): 84 s on 16 vCPUs (Intel Xeon)."]}}